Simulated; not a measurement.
{"formula": "Zn3As2", "space_group": "P4_2/nmc", "property": "the band gap in the modified Becke–Johnson potential, a semilocal stand-in for a hybrid", "method": {"name": "the mBJ potential, starting from the crystal as relaxed in r²SCAN", "program": "VASP 6.6.1", "run_in": "mBJ", "in_general": "Tran and Blaha's potential (2009) is made for gaps. It is self-consistent on the ground state's structure and magnetic order, without spin–orbit coupling. In our tests against measured gaps, it erred by 0.2 eV without bias for 29 common s–p semiconductors, where r²SCAN was 0.55 too low. mBJ averaged 0.7 too low for wide-gap insulators, 0.4 for empty d shells and 1.3 for copper(I). Open d shells can be far off. VASP gives the potential and its levels, and our own scripts find the band edges.", "caveats": ["The authors of mBJ fitted its two parameters to the measured band gaps of 23 solids, and this crystal may have been among them."]}, "structure": {"origin_choice": 2, "cell": {"a": 8.316, "c": 11.736}, "sites": [["Zn", "8g", 0.25, 0.0302, 0.136], ["Zn", "8g", 0.25, 0.5029, 0.3951], ["Zn", "8g", 0.25, 0.5285, 0.8607], ["As", "4c", 0.75, 0.25, 0.0022], ["As", "4d", 0.25, 0.25, 0.4962], ["As", "8f", 0.002, 0.998, 0.25]], "relaxed_in": "r²SCAN", "starting_structure": "a calculated one from the Materials Project"}, "values": {"band_gap_in_mBJ_in_eV": 0.74, "excess_of_the_least_direct_gap_over_the_band_gap_in_mBJ_in_eV": 0}, "notes_on_the_results": {"notes": ["Band gap in mBJ, by VASP, on the structure that r²SCAN gave: 0.74 eV, direct, at Γ.", "The potential's strength c, which follows from the cell's mean of |∇ρ|/ρ, is 1.23. Becke and Johnson's own potential has c = 1.", "Band gap in r²SCAN itself, by our DFT code in the ground state: 0.22 eV, direct, at Γ."]}, "run_times": {"this_calculation": ["VASP, mBJ ground state and band-edge search (40 atoms, 36 k-points): 37 min on 16 vCPUs (AMD EPYC)."]}}